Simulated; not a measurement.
{"formula": "MgSiP2", "space_group": "I-42d", "property": "relaxed structure and ground state", "method": {"name": "vdW-DF-cx", "program": "VASP 6.6.1", "in_general": "The crystal is relaxed with density functional theory in VASP, a plane-wave PAW code, using vdW-DF-cx, a nonlocal van der Waals functional, with spin. DFT starts from a learned potential's guess (PET-MAD or PET-OMat) where that lies near the starting structure, and from the starting structure too where the guess goes far. A few collinear magnetic orders are tried wherever a moment survives, and the relaxation keeps the starting symmetry unless such an order lowers it. All this is at 0 K, for perfectly ordered crystals, without zero-point energy, spin–orbit coupling or a Hubbard U. VASP gives the energies, forces and stresses, and our own optimiser moves the atoms and the cell, with the stress corrected for the finite cutoff."}, "structure": {"cell": {"a": 5.75, "c": 10.104}, "sites": [["Mg", "4a", 0, 0, 0], ["Si", "4b", 0, 0, 0.5], ["P", "8d", 0.2921, 0.25, 0.125]], "relaxed_in": "vdW-DF-cx", "starting_structure": "a calculated one from the Open Quantum Materials Database", "before_relaxation": {"space_group": "I-42d", "cell": {"a": 5.737, "c": 10.253}, "sites": [["Mg", "4a", 0, 0, 0], ["Si", "4b", 0, 0, 0.5], ["P", "8d", 0.2911, 0.25, 0.125]]}}, "values": {"volume_Å3_per_atom": 20.88, "density_g_per_cm3": 2.27, "formation_energy_eV_per_atom": -0.429, "band_gap_eV": 1.24, "least_direct_gap_eV": 1.24, "magnetic_order": "none"}, "notes_on_the_results": {"notes": ["Relaxed MgSiP₂: space group I-42d, 8 atoms in the primitive cell, 20.88 Å³ per atom, 2.27 g/cm³", "Neighbours: Mg has 4 P at 2.55 Å [MgP₄ tetrahedron, angles 104 to 121°]. Si has 4 P at 2.26 Å [SiP₄ tetrahedron]. P has 2 Si at 2.26 Å (116° apart) and 2 Mg at 2.55 Å. The shortest Mg–Mg distance is 3.83 Å, Mg–Si 3.83 Å and Si–Si 3.83 Å.", "Formation energy: −0.429 eV per atom, from hcp Mg (space group P6_3/mmc), Si (space group Fd-3m) and black P (space group Cmce; measured enthalpies start from red P or else from white P, which lies higher).", "Magnetism: no moments survive from a start with parallel spins.", "Band gap (vdW-DF-cx): 1.24 eV, direct, at Γ."]}, "run_times": {"this_calculation": ["VASP, vdW-DF-cx single point, 2 runs (8 atoms): 26 s (32 k-points, spin-polarised, light settings) and 39 s (147 k-points) on 16 vCPUs (Intel Xeon).", "The learned potential PET-OMat, finite-difference Hessian to precondition DFT's relaxation (8 atoms): 13 s on 4 vCPUs (AMD EPYC).", "VASP, vdW-DF-cx relaxation (8 atoms, 32 k-points, 3 steps): 74 s on 16 vCPUs (AMD EPYC).", "VASP, vdW-DF-cx single point with band energies (8 atoms, 75 k-points, bands at 62 k-points): 20 s on 16 vCPUs (AMD EPYC).", "Together these used 43 vCPU-minutes."]}}